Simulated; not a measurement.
{"formula": "SrIn7", "space_group": "Fm-3m", "property": "orbital make-up of the electronic states", "method": {"name": "r²SCAN, with Löwdin's projections of the states", "program": "our DFT code", "known_error": "In our tests on 61 crystals, our DFT code and VASP agreed within 0.05 eV on a centre and 1 point on a share nine times in ten, but another choice of orbitals often changes a share by 10 to 60% of itself, and typically moves a centre by 0.1 eV, or by 0.3 for an early metal's d and 0.7 for a metal's p."}, "notes": ["Our DFT code projects the states on free atoms' orbitals, made orthogonal by Löwdin's method, and our own script averages over energy, so counts and shares are approximate.", "A shell's centre is the mean energy of the middle 80% of its filled states, over all its element's atoms, and its marks are the means around their 10% and 90% points. Its count includes its share of the bonds, so a formally empty shell has one too.", "Energies are from the Fermi level, and states are counted down to −17 eV. A shell may have gaps between its marks, so its centre is a mean and needn't be a level. Weight in a distant band can pull a mark far out, and the centre too.", "Densities of states are of both spins, and are converged to about 5%, except beside narrow peaks and in dips. Those at the Fermi level are averaged over about 0.1 eV, so beside a steep edge they take in its tail.", "The rest of the states lies in shells that aren't named, such as most elements' outer s, or in no orbital, as between the atoms. Most metals' empty p shells aren't projected on, so their neighbours' counts and shares take in part of that weight.", "The empty d shell of Sr is projected on for the shares, and not for the counts.", "The d shell of Sr is wide enough to take in part of the neighbours' states, so its weight at the Fermi level can be too high.", "These states are calculated without spin–orbit coupling, which would split In 5p."], "values": {"filled_shells": {"In 5s": {"electrons_per_atom": 1.4, "centre_eV": -4.63, "lower_mark_eV": -7.9, "upper_mark_eV": -1.3}, "In 5p": {"electrons_per_atom": 1.8, "centre_eV": -2.98, "lower_mark_eV": -7.1, "upper_mark_eV": -0.5}}, "states_at_the_fermi_level_per_eV_per_atom": 0.53, "mean_states_per_eV_per_atom_in_ranges_from_the_fermi_level": {"−1.5 to 0 eV": 0.49, "−0.3 to 0 eV": 0.51, "0 to 0.3 eV": 0.47, "0 to 1.5 eV": 0.5}, "shares_at_the_fermi_level_percent": {"In 5p": 63, "In 5s": 23, "Sr 4d": 12, "the rest": 3}, "states_at_the_fermi_level_per_eV_per_atom_of_its_element": {"Sr 4d": 0.5, "In 5s": 0.14, "In 5p": 0.38}}, "structure": {"cell": {"a": 9.571}, "sites": [["Sr", "4a", 0, 0, 0], ["In", "4b", 0.5, 0.5, 0.5], ["In", "24d", 0, 0.25, 0.25]], "relaxed_in": "r²SCAN", "starting_structure": "a calculated one from the Alexandria database"}, "ground_state": {"method": "r²SCAN", "program": "our DFT code", "energy_above_hull_meV_per_atom": 87, "magnetic_order": "none"}, "notes_on_the_results": {"notes": ["Within 1.5 eV of the Fermi level the density of states, per eV and atom and averaged over about 0.1 eV, is highest (0.68) at +1.30 eV. Within 1.5 eV of the Fermi level it is lowest (0.39) at +1.00 eV."]}, "run_times": {"this_property": ["Our DFT code, r²SCAN single point with density of states, 2 runs (8 atoms, 7×7×7 k-mesh, 12×12×12 k-mesh for the density of states): 26 s each on 4 vCPUs (AMD EPYC).", "Of these, the runs added for the analysis of the shells (methods run: r²SCAN) used 1.7 vCPU-minutes.", "Of these, the runs added for the analysis of the Fermi level (methods run: r²SCAN) used 1.7 vCPU-minutes.", "A calculation may also rest on runs that weren't added for it."]}}